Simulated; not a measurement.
{"formula": "AgGe5Te6", "space_group": "C2/m", "property": "plasma frequency and Fermi velocity", "method": {"name": "r²SCAN+rVV10", "program": "The DFT code and BoltzTraP2 26.3.1", "known_error": "In our tests on 28 metals, its plasma frequencies missed the measured ones by 13% in the median and were mostly too high, most of all in the magnets Fe and FeSn, at 1.7 and 2.6 times the measured."}, "notes": ["BoltzTraP2 interpolated the bands from 4057 irreducible k-points. The sums over the Fermi surface are at 300 K, without spin–orbit coupling. The plasma frequency is Drude's, unscreened. All electrons are taken to have one mean free path λ, which isn't calculated. Correlations that make electrons heavier are left out."], "values": {"plasma_frequency_eV": 3.65, "rms_fermi_velocity_1e5_m_per_s": 5.51, "resistivity_times_mean_free_path_1e-16_ohm_m2": 21.5, "lowest_plasma_frequency_eV": 3.34, "highest_plasma_frequency_eV": 4.13, "resistivity_times_mean_free_path_along_best_axis_1e-16_ohm_m2": 17.6, "resistivity_times_mean_free_path_along_worst_axis_1e-16_ohm_m2": 24.9}, "structure": {"cell": {"a": 7.208, "b": 12.54, "c": 7.209, "beta": 109.17}, "sites": [["Ag", "2a", 0, 0, 0], ["Ge", "2d", 0, 0.5, 0.5], ["Ge", "4g", 0, 0.339, 0], ["Ge", "4h", 0, 0.1742, 0.5], ["Te", "4i", 0.2506, 0, 0.7536], ["Te", "8j", 0.2485, 0.3327, 0.7482]], "relaxed_in": "r²SCAN+rVV10", "starting_structure": "a calculated one from the Alexandria database"}, "ground_state": {"method": "r²SCAN+rVV10", "program": "dft", "energy_above_hull_meV_per_atom": 35, "magnetic_order": "none"}, "notes_on_the_results": {"notes": ["The plasma frequency is 4.13 eV at 3° from [10−1], 3.44 along b and 3.34 at 3° from [101], with a root mean square of 3.65. On their own k-mesh, these sums have 0.43 states per eV and atom at the Fermi level.", "The resistivity times λ is 17.6 × 10⁻¹⁶ Ω m² at 4° from [10−1], 23.6 along b and 24.9 at 4° from [101], with a harmonic mean of 21.5."]}, "run_times": {"this_property": ["r²SCAN+rVV10 single point with band energies, 11 runs (12 atoms, 160 k-points): from 31 s (bands at 88 k-points) to 3.0 min (bands at 1,550 k-points) on 16 vCPUs (Intel Xeon), summing to 14 min.", "BoltzTraP2, band interpolation and Boltzmann transport, 4 runs (12 atoms): from 5 s (4 bands, 88 irreducible k-points) to 13 s (5 bands, 1,550 irreducible k-points) on 4 vCPUs (AMD EPYC), summing to 30 s.", "BoltzTraP2, band interpolation and Boltzmann transport (12 atoms, 5 bands, 4,057 irreducible k-points): 36 s on 32 vCPUs (Intel Xeon).", "Together these used 4.0 vCPU-hours."]}}